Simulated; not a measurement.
{"formula": "RbPuTeBr2", "space_group": "Cmcm", "property": "refractive index and optical absorption", "method": {"name": "r²SCAN+rVV10 by independent particles, moved to HSE06's gap, without excitons, local fields, phonons or spin–orbit coupling", "program": "dft", "known_error": "In our test on PbTe, whose gap spin–orbit coupling nearly closes, this method falsely made it a solar cell of 28% efficiency."}, "notes": ["Spin–orbit coupling, which is left out, splits a partly filled f shell, and may change the gap and this spectrum markedly.", "The onsets share the error of HSE06's gap. We have no test on such magnets, and in our tests on four magnetic dioxides of actinides HSE06 missed the measured gap by 0.3 eV on average.", "The remaining notes are on the crystal's structure and ground state.", "A partly filled 5f shell has several states in r²SCAN, and a calculation can end in one that is up to 0.1 eV per atom above the lowest, with another gap and another ranking of the magnetic orders.", "r²SCAN puts the filled 5f levels of plutonium too high and the empty ones too low, so the real gap may be much wider than r²SCAN's, as it was by 1.5 to 2 eV in our tests of three dioxides.", "With spin–orbit coupling a gap in r²SCAN+rVV10 is usually too narrow, so it needn't be nearer the real one than the gap without.", "r²SCAN+rVV10 can choose the wrong magnetic order, or give one to a crystal that really has none."], "caution": "Some of these results are doubtful; see the notes after them.", "structure": {"cell": {"a": 4.483, "b": 18.71, "c": 8.882}, "sites": [["Rb", "4c", 0, 0.2918, 0.25], ["Pu", "4a", 0, 0, 0], ["Te", "4c", 0, 0.4962, 0.25], ["Br", "8f", 0, 0.1518, 0.0088]], "relaxed_in": "r²SCAN+rVV10", "starting_structure": "a calculated one from the Alexandria database"}, "values": {"refractive_index_at_long_wavelengths": 2.33, "electronic_permittivity": 5.43, "refractive_index_at_589_nm": 2.13, "refractive_index_at_589_nm_by_polarisation": {"along a": 2.14, "along b": 2.04, "along c": 2.21}, "birefringence_at_long_wavelengths": 0.555, "birefringence_at_589_nm": 0.184, "abbe_number": null, "onset_of_direct_absorption_at_1_per_μm_eV": 1.19, "onset_above_band_gap_eV": 0.0, "onset_of_direct_absorption_at_10_per_μm_eV": 1.24, "direct_absorption_at_589_nm_per_μm": 4.7, "efficiency_of_an_ideal_solar_cell_0.5_μm_thick_by_direct_absorption_percent": 33.3}, "ground_state": {"method": "r²SCAN+rVV10", "program": "dft", "energy_above_hull_meV_per_atom": 67, "magnetic_order": "ferromagnetic", "kind_of_order_is_decided_in_this_method": false}, "notes_on_the_results": {"notes": ["Spin–orbit coupling takes much of r²SCAN+rVV10's gap, so this spectrum, which lacks it, may be far from the real one.", "Every transition is moved up by 0.89 eV, which makes the least direct gap 1.19 eV, as in HSE06. That is also its band gap.", "The transition across r²SCAN+rVV10's least direct gap, at Γ, is weak: its Kane energy 2|p|²/m is 0.43 eV, as a mean over polarisations (1.3 along a, 0.00 along b and 0.00 along c). The first transition at that point whose mean Kane energy is 1 eV or more lies 1.97 eV higher. But absorption is strong just above that gap, so the transition across the least direct gap doesn't describe the edge.", "Some polarisation reaches 1 per μm at 1.19 eV, and at 2.50 eV all of them do, a spread of 1.31 eV. By axis, it is first reached at 1.19 eV along a, 2.49 eV along b and 1.20 eV along c.", "Up to 8 eV, the mean ε₂, smoothed by 0.1 eV, has 5 peaks, of which the lowest in energy and the most prominent are 3.4 at 1.3 eV, 2.2 at 2.5 eV, 4.3 at 5.6 eV and 4.3 at 6.8 eV.", "Light of 589 nm lies above the direct gap, so the index there is the real part of a complex one, which we haven't tested and which can change fast with the wavelength. The mean index rises by 0.2075 from 656 to 486 nm, for an Abbe number of 5.5, which doesn't count, since the crystal absorbs at or near those wavelengths.", "Sunlight (AM1.5G) offers 40.5 mA/cm² above the band gap of 1.19 eV, of which a film 500 nm thick on a mirror, with no reflection at its front, absorbs 40.4. With only the radiative loss of a perfect absorber with that gap, a film's efficiency would be 33.3%. That is as uncertain as the absorption near the edge.", "The shift exceeds the gap that it corrects, so the strength of the absorption near the edge is uncertain. Where that absorption is strong, the index is uncertain too, even at long wavelengths. In a magnet one shift for all transitions is crude, and those within an ion's own shell, which colour many such crystals, are missing. Its magnetic order, with its orbitals, has less symmetry than the given structure, and so adds to any difference between polarisations. Domains, or warmth, would average that part out. With Pu, spin–orbit coupling could lower the edge by anything from almost nothing to about 1.2 eV, and no value from this spectrum is corrected for that. If p, d or f levels of Pu and Te form a band edge, spin–orbit coupling mixes them, which can brighten a weak or forbidden transition, though not one that parity forbids, and can shrink the spread between polarisations. r²SCAN+rVV10 misplaces the f levels of Pu, so the transitions from or to them are unreliable.", "The order of its spins splits polarisations that the given structure makes alike, so the spread of the onsets is unsure, and the birefringence may owe something to that order.", "The remaining notes are on the crystal's structure and ground state.", "The ground state's moments on plutonium are the spins alone, without the orbital moments that spin–orbit coupling brings. The real moments on plutonium, and their order, may be quite different, or they may vanish.", "The magnetic order is undecided, since an order that lay near or below parallel spins in rougher runs has no final run on this structure.", "The gap depends on the magnetic order: on the k-points of the final runs in r²SCAN+rVV10, an order with opposed spins at +3.9 meV per Pu has a gap about 0.4 eV wider than the given order's.", "A distortion to a lower symmetry strains the crystal by up to 0.4% and shifts atoms by up to 0.01 Å, which is averaged out in the structure that is given."]}, "run_times": {"this_property": ["HSE06 single point with band energies, 2 runs (10 atoms, 20 k-points, bands at 8 k-points, spin-polarised): 6.5 to 14 min each on 16 vCPUs (Intel Xeon).", "PBEsol+U single point, 2 runs (10 atoms, 8 k-points, spin-polarised): 15 s to 2.4 min each on 4 vCPUs (Intel Xeon).", "PBEsol+U search for the lowest filling of the orbitals (10 atoms, 8 k-points, spin-polarised, light settings): 3.2 min on 4 vCPUs (Intel Xeon).", "r²SCAN+rVV10 single point with independent-particle optics, 2 runs (10 atoms, 120 k-points, spin-polarised): 4.2 min (1 k-point for the optics, 39 empty bands) and 18 min (88 empty bands, k·p interpolation between the k-points) on 16 vCPUs (Intel Xeon).", "Together these used 12 vCPU-hours."]}}